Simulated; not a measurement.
{"formula": "Ba3Sr2Ca2", "space_group": "C2/m", "property": "plasma frequency and Fermi velocity", "method": {"name": "r²SCAN", "program": "The DFT code and BoltzTraP2 26.3.1", "known_error": "In our tests on 28 metals, its plasma frequencies missed the measured ones by 13% in the median and were mostly too high, most of all in the magnets Fe and FeSn, at 1.7 and 2.6 times the measured."}, "notes": ["BoltzTraP2 interpolated the bands from 5250 irreducible k-points. The sums over the Fermi surface are at 300 K, without spin–orbit coupling. The plasma frequency is Drude's, unscreened. All electrons are taken to have one mean free path λ, which isn't calculated. Correlations that make electrons heavier are left out.", "These are the figures of the magnetic order that is given, and can change much with that order."], "caution": "The crystal's structure or ground state is in some doubt; see the notes after the results.", "values": {"plasma_frequency_eV": 0.91, "rms_fermi_velocity_1e5_m_per_s": 1.81, "resistivity_times_mean_free_path_1e-16_ohm_m2": 125, "lowest_plasma_frequency_eV": 0.67, "highest_plasma_frequency_eV": 1.05, "resistivity_times_mean_free_path_along_best_axis_1e-16_ohm_m2": 93.5, "resistivity_times_mean_free_path_along_worst_axis_1e-16_ohm_m2": 209}, "structure": {"cell": {"a": 20.536, "b": 4.135, "c": 10.612, "beta": 119.03}, "sites": [["Ba", "2a", 0, 0, 0], ["Ba", "4i", 0.0756, 0, 0.4288], ["Sr", "4i", 0.3487, 0, 0.153], ["Ca", "4i", 0.2929, 0, 0.7122]], "relaxed_in": "r²SCAN", "starting_structure": "a calculated one from the Alexandria database"}, "ground_state": {"method": "r²SCAN", "program": "dft", "energy_above_hull_meV_per_atom": 35, "magnetic_order": "antiferromagnetic"}, "notes_on_the_results": {"notes": ["The plasma frequency is 1.05 eV along b, 0.96 at 20° from the normal to the ab plane and 0.67 at 20° from a, with a root mean square of 0.91. On their own k-mesh, these sums have 0.54 states per eV and atom at the Fermi level.", "The resistivity times λ is 93.5 × 10⁻¹⁶ Ω m² along b, 118 at 21° from the normal to the ab plane and 209 along [10−1], with a harmonic mean of 125.", "The remaining notes are on the crystal's structure and ground state.", "Another structure of this formula, one from Alexandria in space group C2/m too but with its atoms arranged differently, lies 19 meV per atom below the crystal.", "Only some starts reach its moments, and DFT often gives such a metal moments that the real one lacks, so this one's may not be real."]}, "run_times": {"this_property": ["r²SCAN single point with band energies, 17 runs (14 atoms, 144 k-points, spin-polarised): from 2.1 min (bands at 111 k-points) to 8.8 min (bands at 875 k-points) on 16 vCPUs, summing to 74 min.", "BoltzTraP2, band interpolation and Boltzmann transport, 5 runs (14 atoms, 26 bands): from 2 s (43 irreducible k-points) to 16 s (1,777 irreducible k-points) on 4 vCPUs (AMD EPYC), summing to 29 s.", "BoltzTraP2, band interpolation and Boltzmann transport (14 atoms, 26 bands, 5,250 irreducible k-points): 79 s on 32 vCPUs (AMD EPYC).", "Together these used 21 vCPU-hours."]}}